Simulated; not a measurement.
{"formula": "Ba2MgPd4Ga3", "space_group": "P-4m2", "property": "relaxed structure and formation energy", "method": {"name": "r²SCAN", "program": "dft", "known_error": "On alloys and other crystals with few anions or none in our tests, it missed measured formation enthalpies by 0.05 eV per atom and volumes by 1.5% on average. Its competing phases and elements may have used any of our builds. Put on one zero, their energies agreed within 0.13 meV per atom in nine of ten, but about one magnetic run in fifty ended in another state."}, "notes": ["A learned potential took the relaxation's first steps, and DFT finished it. No distortion of lower symmetry was looked for, except any that an order of spins or orbitals brings, so the crystal may be unstable against one.", "The hull is built from a list of measured and predicted phases of these elements, in the same method. Most of those were relaxed by a learned potential and then loosely by DFT, which in a few left the potential's cell as it was.", "In our tests the cohesive energies of 22 transition metals missed by 0.4 eV per atom on average, and a compound carries its elements' errors in proportion.", "The states at the Fermi level are averaged over about 0.1 eV.", "A label such as Pd1 counts that element's sites, in the structure's order.", "Our list of phases has no other structure of this formula, so none was compared."], "structure": {"cell": {"a": 4.506, "c": 10.676}, "sites": [["Ba", "2g", 0, 0.5, 0.2578], ["Mg", "1a", 0, 0, 0], ["Pd", "1c", 0.5, 0.5, 0.5], ["Pd", "1d", 0, 0, 0.5], ["Pd", "2g", 0, 0.5, 0.8651], ["Ga", "1b", 0.5, 0.5, 0], ["Ga", "2g", 0, 0.5, 0.6132]], "relaxed_in": "r²SCAN", "before_relaxation": {"source": "a calculated one from the Alexandria database", "space_group": "P-4m2", "cell": {"a": 4.555, "c": 10.69}, "sites": [["Ba", "2g", 0, 0.5, 0.2584], ["Mg", "1a", 0, 0, 0], ["Pd", "1c", 0.5, 0.5, 0.5], ["Pd", "1d", 0, 0, 0.5], ["Pd", "2g", 0, 0.5, 0.8665], ["Ga", "1b", 0.5, 0.5, 0], ["Ga", "2g", 0, 0.5, 0.6162]]}}, "values": {"formation_energy_eV_per_atom": -0.681, "energy_above_hull_meV_per_atom": 43, "cohesive_energy_eV_per_atom": 3.75, "band_gap_eV": 0.0, "states_at_fermi_level_per_eV_per_atom": 0.5, "unenhanced_sommerfeld_coefficient_mJ_per_K2_per_mol_of_atoms": 1.19, "density_g_per_cm3": 7.15, "volume_Å3_per_atom": 21.68, "magnetic_order": "none", "dimensions_of_bonding": 3, "is_polar": false, "nearest_neighbours_Å": {"Pd–Ga": 2.56, "Mg–Pd": 2.67, "Ba–Pd": 3.43}, "neighbours": {"Ba": "8 Pd (4 at 3.43 and 4 at 3.45 Å), 6 Ga (4 at 3.47 and 2 at 3.56 Å) and 2 Mg at 3.56 Å", "Mg": "4 Pd at 2.67 Å, 4 Ga at 3.19 Å and 4 Ba at 3.56 Å [distorted cuboctahedron]", "Pd1 and Pd2": "4 Ga at 2.56 Å, 4 Pd at 3.19 Å and 4 Ba at 3.43 Å", "Pd3": "2 Mg at 2.67 Å, 3 Ga (2 at 2.67 and 1 at 2.69 Å) and 4 Ba at 3.45 Å", "Ga1": "4 Pd at 2.67 Å, 4 Mg at 3.19 Å and 4 Ba at 3.56 Å [distorted cuboctahedron]", "Ga2": "5 Pd (4 at 2.56 and 1 at 2.69 Å) and 4 Ba at 3.47 Å"}, "shortest_distances_of_other_pairs_Å": {"Ga–Ga": 4.0}, "lowest_mixture_of_other_formulas": [{"formula": "BaPd2Ga2", "space_group": "P2_1/c", "share_of_atoms": 0.5, "formation_energy_eV_per_atom": -0.739, "structure_is_by_analogy": true}, {"formula": "BaPdGa", "space_group": "P2_13", "share_of_atoms": 0.3, "formation_energy_eV_per_atom": -0.705, "structure_is_from": "Alexandria"}, {"formula": "MgPd", "space_group": "Pm-3m", "share_of_atoms": 0.2, "formation_energy_eV_per_atom": -0.717, "structure_is_from": "the Materials Project"}], "energy_above_that_mixture_meV_per_atom": 43}, "notes_on_the_results": {"notes": ["The formation energy is relative to bcc Ba, hcp Mg, fcc Pd (ferromagnetic in r²SCAN, unlike the real metal; the moments lower that metal by about 10 meV per Pd atom) and α-Ga.", "No lower state came from starting with parallel spins."]}, "run_times": {"relaxation_and_ground_state": ["The learned potential PET-MAD, first guess at the structure, which DFT may not use (10 atoms): 12 s on 4 vCPUs (AMD EPYC).", "r²SCAN single point, 5 runs (10 atoms): from 16 s (144 k-points, light settings) to 33 s (384 k-points) on 4 vCPUs (AMD EPYC), summing to 1.9 min.", "r²SCAN relaxation (10 atoms, 192 k-points, 5 steps): 13 s on 16 vCPUs (AMD EPYC).", "r²SCAN single point with band energies (10 atoms, 196 k-points, bands at 121 k-points): 25 s on 16 vCPUs (AMD EPYC).", "Together these used 19 vCPU-minutes."]}}